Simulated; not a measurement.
{"series": "HfO2 with n La on cation sites and n Ta on cation sites, in a cell of 32 formula units, stress-free", "what_changes": "the number n", "about": "These values are gathered from the members' own records, and the series may have further members that aren't given here. A pair of members is compared in the methods that have both. The methods disagree on it if two put it in opposite orders, each by more than any stated margin, and it's otherwise too close to tell if one is within that margin. Signs are counted likewise. A percentage is null where the mean size is within the margin. Agreement between methods doesn't show that they're right.", "quantities": [{"quantity": "the monoclinic (P2₁/c) phase's energy over the polar phase's, in meV per formula unit", "methods_and_checks": ["DFT, from structures that the learned potential PET-MAD proposed. Each semilocal functional has its own relaxations, and any other method is a single point on those of r²SCAN+rVV10. The nearest checks against measurements follow, for r²SCAN+rVV10. The tetragonal phase's energy over the monoclinic's at 0 K, against the heats of that change in hot HfO2 and ZrO2: 28% too high on 2 values (mark 30%); the change is 98% off. This missed our marks. Whether the dopants with which one lab found a high remanent polarisation (Y, La, Sr, Ba, Nd, Sm and Er) favour polar over monoclinic HfO2, at 6.25%, more than those with a low one (Al, Ga, In, Mg, Co and Ni): 42 of 42 pairs go the right way. This met our marks. The order within either group wasn't tested. Which way HfO2's phases move with more Y, Sr, Ba, Mg or Ce, against experiment: 5 of 6 go the right way. This met our marks. The wrong one is Mg's."], "members": [{"member": "n = 0 (Hf32O64)", "r²SCAN+rVV10": -44.2, "r²SCAN": -61.7, "PBEsol": -60.8, "LDA": -49.6, "HSE06": -69.3, "RPA@r²SCAN": -45.1}, {"member": "n = 1 (Hf30LaTaO64)", "r²SCAN+rVV10": -34.4, "r²SCAN": -51.0, "PBEsol": -51.0, "LDA": -39.8, "HSE06": -58.5}, {"member": "n = 2 (Hf28La2Ta2O64)", "r²SCAN+rVV10": -23.7, "PBEsol": -40.7, "LDA": -28.3, "HSE06": -49.3}, {"member": "n = 4 (Hf24La4Ta4O64)", "note": "The polar phase isn't kept in r²SCAN. Its own record lists a doubt. The cell that is listed as the polar phase is strongly distorted, and lies 32% of the way to the tetragonal phase.", "PBEsol": -17.2, "LDA": -2.4, "HSE06": -8.3}]}, {"quantity": "the tetragonal (P4₂/nmc) phase's energy over the polar phase's, in meV per formula unit", "methods_and_checks": ["DFT, from structures that the learned potential PET-MAD proposed. Each semilocal functional has its own relaxations, and any other method is a single point on those of r²SCAN+rVV10. The nearest checks against measurements follow, for r²SCAN+rVV10. The tetragonal phase's energy over the monoclinic's at 0 K, against the heats of that change in hot HfO2 and ZrO2: 28% too high on 2 values (mark 30%); the change is 98% off. This missed our marks. Whether the dopants with which one lab found a high remanent polarisation (Y, La, Sr, Ba, Nd, Sm and Er) favour polar over monoclinic HfO2, at 6.25%, more than those with a low one (Al, Ga, In, Mg, Co and Ni): 42 of 42 pairs go the right way. This met our marks. The order within either group wasn't tested. Which way HfO2's phases move with more Y, Sr, Ba, Mg or Ce, against experiment: 5 of 6 go the right way. This met our marks. The wrong one is Mg's."], "members": [{"member": "n = 0 (Hf32O64)", "r²SCAN+rVV10": 81.3, "r²SCAN": 82.7, "PBEsol": 75.3, "LDA": 68.3, "RPA@r²SCAN": 74.4}, {"member": "n = 1 (Hf30LaTaO64)", "note": "Its own record lists a doubt. The cell that is listed as tetragonal is so only on average. It has distorted with the cell's own period, and only 50% of the Hf and Zr that could have eight bonds keep them. An undistorted tetragonal phase would lie higher.", "r²SCAN+rVV10": 67.0, "r²SCAN": 66.0, "PBEsol": 61.0, "LDA": 57.3, "HSE06": 61.7}, {"member": "n = 2 (Hf28La2Ta2O64)", "note": "Its own record lists a doubt. The cell that is listed as tetragonal is so only on average. It has distorted with the cell's own period, and only 46% of the Hf and Zr that could have eight bonds keep them. An undistorted tetragonal phase would lie higher.", "r²SCAN+rVV10": 42.9, "r²SCAN": 41.4, "PBEsol": 37.7, "LDA": 34.4, "HSE06": 38.3}, {"member": "n = 4 (Hf24La4Ta4O64)", "note": "The polar phase isn't kept in r²SCAN. Its own record lists a doubt. The cell that is listed as the polar phase is strongly distorted, and lies 32% of the way to the tetragonal phase. The cell that is listed as tetragonal is so only on average. It has distorted with the cell's own period, and only 38% of the Hf and Zr that could have eight bonds keep them. An undistorted tetragonal phase would lie higher.", "PBEsol": 0.7, "LDA": -1.2, "HSE06": 6.6}]}, {"quantity": "the polar phase's gap, in eV", "methods_and_checks": ["DFT, from structures that the learned potential PET-MAD proposed. Each semilocal functional has its own relaxations, and any other method is a single point on those of r²SCAN+rVV10. The gap counts a defect's level. The nearest checks against measurements follow. The HSE06 gap, against a film of Hf0.5Zr0.5O2: 6% too high on 1 value (mark 10%). This met our marks."], "members": [{"member": "n = 0 (Hf32O64)", "r²SCAN+rVV10": 4.98, "r²SCAN": 4.98, "PBEsol": 4.38, "LDA": 4.37, "HSE06": 6.14, "G₀W₀@r²SCAN": 6.47}, {"member": "n = 1 (Hf30LaTaO64)", "r²SCAN+rVV10": 4.16, "r²SCAN": 4.19, "PBEsol": 3.68, "LDA": 3.66, "HSE06": 5.31}, {"member": "n = 2 (Hf28La2Ta2O64)", "r²SCAN+rVV10": 4.16, "r²SCAN": 4.17, "PBEsol": 3.67, "LDA": 3.65, "HSE06": 5.31}, {"member": "n = 4 (Hf24La4Ta4O64)", "note": "The polar phase isn't kept in r²SCAN. Its own record lists a doubt. The cell that is listed as the polar phase is strongly distorted, and lies 32% of the way to the tetragonal phase.", "r²SCAN+rVV10": 4.15, "PBEsol": 3.69, "LDA": 3.48, "HSE06": 5.3}], "agreement": {"margin": 0.03, "all methods": {"on_each_member's_sign": {"agree": 4, "disagree": 0}, "on_each_pair's_order": {"agree": 3, "disagree": 0, "too_close_to_tell": 3}}, "PBEsol against r²SCAN+rVV10": {"on_each_member's_sign": {"agree": 4, "disagree": 0}, "on_each_pair's_order": {"agree": 3, "disagree": 0, "too_close_to_tell": 3}, "mean_difference": -0.508, "mean_absolute_difference_as_percent_of_the_mean_size": 11.6, "mean_absolute_difference_in_changes_between_members_as_percent_of_their_mean_size": 17.3}, "LDA against r²SCAN+rVV10": {"on_each_member's_sign": {"agree": 4, "disagree": 0}, "on_each_pair's_order": {"agree": 3, "disagree": 0, "too_close_to_tell": 3}, "mean_difference": -0.573, "mean_absolute_difference_as_percent_of_the_mean_size": 13.1, "mean_absolute_difference_in_changes_between_members_as_percent_of_their_mean_size": 24.5}, "HSE06 against r²SCAN+rVV10": {"on_each_member's_sign": {"agree": 4, "disagree": 0}, "on_each_pair's_order": {"agree": 3, "disagree": 0, "too_close_to_tell": 3}, "mean_difference": 1.15, "mean_absolute_difference_as_percent_of_the_mean_size": 26.4, "mean_absolute_difference_in_changes_between_members_as_percent_of_their_mean_size": 1.2}, "r²SCAN against r²SCAN+rVV10": {"on_each_member's_sign": {"agree": 3, "disagree": 0}, "on_each_pair's_order": {"agree": 2, "disagree": 0, "too_close_to_tell": 1}, "mean_difference": 0.0133, "mean_absolute_difference_in_changes_between_members_as_percent_of_their_mean_size": 3.7}}}, {"quantity": "the barrier to uniform reversal by the tetragonal structure, in meV per formula unit", "methods_and_checks": ["DFT, from structures that the learned potential PET-MAD proposed. Each semilocal functional has its own relaxations, and any other method is a single point on those of r²SCAN+rVV10. A barrier is its top over the starting state, so it leaves out the larger climb from any lower structure on the way. Barriers have no measured values. The nearest checks against measurements follow, for r²SCAN+rVV10. The steepest slope of a uniform reversal's energy against its polarisation, on the route where it's least, against the coercive fields along c of (111) HfO2 films with Ce, Y or Zr: 7.7 times as large on 5 values (mark 50%). This missed our marks. Films switch by nuclei and moving walls."], "members": [{"member": "n = 0 (Hf32O64)", "r²SCAN+rVV10": 85.6, "r²SCAN": 84.6, "PBEsol": 79.8, "LDA": 78.9, "HSE06": 80.2, "RPA@r²SCAN": 83.9}, {"member": "n = 1 (Hf30LaTaO64)", "r²SCAN+rVV10": 76.5, "r²SCAN": 75.1, "PBEsol": 70.8, "LDA": 69.9, "HSE06": 71.2}, {"member": "n = 2 (Hf28La2Ta2O64)", "r²SCAN+rVV10": 59.2, "r²SCAN": 56.7, "PBEsol": 54.6, "LDA": 54.4, "HSE06": 53.3}, {"member": "n = 4 (Hf24La4Ta4O64)", "note": "The polar phase isn't kept in r²SCAN. Its own record lists a doubt. The cell that is listed as the polar phase is strongly distorted, and lies 32% of the way to the tetragonal phase.", "PBEsol": 32.6, "LDA": 36.6, "HSE06": 33.3}]}, {"quantity": "the barrier to uniform reversal across the cation planes, in meV per formula unit", "methods_and_checks": ["DFT, from structures that the learned potential PET-MAD proposed. Each semilocal functional has its own relaxations, and any other method is a single point on those of r²SCAN+rVV10. A barrier is its top over the starting state, so it leaves out the larger climb from any lower structure on the way. Barriers have no measured values. The nearest checks against measurements follow, for r²SCAN+rVV10. The steepest slope of a uniform reversal's energy against its polarisation, on the route where it's least, against the coercive fields along c of (111) HfO2 films with Ce, Y or Zr: 7.7 times as large on 5 values (mark 50%). This missed our marks. Films switch by nuclei and moving walls."], "members": [{"member": "n = 0 (Hf32O64)", "r²SCAN+rVV10": 167.7, "r²SCAN": 182.0, "PBEsol": 170.5, "LDA": 166.2, "HSE06": 200.1, "RPA@r²SCAN": 180.2}, {"member": "n = 1 (Hf30LaTaO64)", "r²SCAN+rVV10": 160.4, "r²SCAN": 173.6, "PBEsol": 160.8, "LDA": 156.6, "HSE06": 190.3}, {"member": "n = 2 (Hf28La2Ta2O64)", "r²SCAN+rVV10": 150.2, "r²SCAN": 162.1, "PBEsol": 151.1, "LDA": 148.8, "HSE06": 178.9}, {"member": "n = 4 (Hf24La4Ta4O64)", "note": "The polar phase isn't kept in r²SCAN. Its own record lists a doubt. The cell that is listed as the polar phase is strongly distorted, and lies 32% of the way to the tetragonal phase.", "PBEsol": 138.3, "LDA": 126.0, "HSE06": 171.0}]}, {"quantity": "the barrier on the lowest free path found, in meV per formula unit", "methods_and_checks": ["DFT, from structures that the learned potential PET-MAD proposed. Each semilocal functional has its own relaxations, and any other method is a single point on those of r²SCAN+rVV10. A barrier is its top over the starting state, so it leaves out the larger climb from any lower structure on the way. On a free path the rows of atoms needn't reverse in step, so its barrier depends on the cell's size. The main method is r²SCAN+rVV10. The other methods have only the saddle that is highest in the main one. Barriers have no measured values. The nearest checks against measurements follow, for r²SCAN+rVV10. The steepest slope of a uniform reversal's energy against its polarisation, on the route where it's least, against the coercive fields along c of (111) HfO2 films with Ce, Y or Zr: 7.7 times as large on 5 values (mark 50%). This missed our marks. Films switch by nuclei and moving walls."], "members": [{"member": "n = 0 (Hf32O64)", "r²SCAN+rVV10": 60.9, "r²SCAN": 65.4, "PBEsol": 60.0, "LDA": 59.7}, {"member": "n = 1 (Hf30LaTaO64)", "r²SCAN+rVV10": 59.0, "PBEsol": 58.0, "LDA": 58.3}, {"member": "n = 2 (Hf28La2Ta2O64)", "note": "Its own record lists a doubt. r²SCAN+rVV10 found no saddle near the free path's top, which was only relaxed across PET-MAD's path, and wasn't relaxed in other functionals.", "r²SCAN+rVV10": 36.7, "HSE06": 33.6}, {"member": "n = 4 (Hf24La4Ta4O64)", "note": "The polar phase isn't kept in r²SCAN. Its own record lists a doubt. The cell that is listed as the polar phase is strongly distorted, and lies 32% of the way to the tetragonal phase. The structure found as the free path's top lies no higher than an end of its path in HSE06 (-4.9 meV per formula unit), so it's no top there, and isn't given as a barrier. The free path's top lies at -0.17 eV a cell in PET-MAD and 0.13 in r²SCAN+rVV10, where an atom has moved 0.23 Å from the path. So the search is a poor guide here, and it wasn't tested that this saddle still joins the two states.", "LDA": 11.7}]}, {"quantity": "the polarisation that reverses by the tetragonal structure, in μC/cm²", "methods_and_checks": ["DFT, from structures that the learned potential PET-MAD proposed. Each semilocal functional has its own relaxations, and any other method is a single point on those of r²SCAN+rVV10. The nearest checks against measurements follow, for r²SCAN+rVV10. The polarisation by the tetragonal route, against spontaneous ones inferred from Y-doped HfO2 films: 12% off on 3 values (mark 20%). This met our marks. That polarisation, against √3 times the remanent one of (111) HfO2 films with Ce, Y or Zr: 2.1 times as large on 5 values (mark 20%); the changes are 46% off; 2 of 2 go the right way. This missed our marks. A remanent value counts only the part of a film that is polar and switches."], "members": [{"member": "n = 0 (Hf32O64)", "r²SCAN+rVV10": 53.9, "r²SCAN": 52.2, "PBEsol": 54.4, "LDA": 56.9}, {"member": "n = 1 (Hf30LaTaO64)", "r²SCAN+rVV10": 53.2, "r²SCAN": 51.0, "PBEsol": 53.4, "LDA": 55.9}, {"member": "n = 2 (Hf28La2Ta2O64)", "r²SCAN+rVV10": 52.1, "r²SCAN": 49.8, "PBEsol": 52.2, "LDA": 54.7}, {"member": "n = 4 (Hf24La4Ta4O64)", "note": "The polar phase isn't kept in r²SCAN. Its own record lists a doubt. The cell that is listed as the polar phase is strongly distorted, and lies 32% of the way to the tetragonal phase.", "LDA": 53.3}]}, {"quantity": "the polarisation that reverses across the cation planes, in μC/cm²", "methods_and_checks": ["DFT, from structures that the learned potential PET-MAD proposed. Each semilocal functional has its own relaxations, and any other method is a single point on those of r²SCAN+rVV10. The nearest checks against measurements follow, for r²SCAN+rVV10. The polarisation by the tetragonal route, against spontaneous ones inferred from Y-doped HfO2 films: 12% off on 3 values (mark 20%). This met our marks. That polarisation, against √3 times the remanent one of (111) HfO2 films with Ce, Y or Zr: 2.1 times as large on 5 values (mark 20%); the changes are 46% off; 2 of 2 go the right way. This missed our marks. A remanent value counts only the part of a film that is polar and switches."], "members": [{"member": "n = 0 (Hf32O64)", "r²SCAN": 69.3, "PBEsol": 67.7, "LDA": 67.4}, {"member": "n = 1 (Hf30LaTaO64)", "r²SCAN+rVV10": 68.0, "r²SCAN": 69.5, "PBEsol": 68.0, "LDA": 67.5}, {"member": "n = 2 (Hf28La2Ta2O64)", "r²SCAN": 69.8, "PBEsol": 68.3, "LDA": 67.9}, {"member": "n = 4 (Hf24La4Ta4O64)", "note": "The polar phase isn't kept in r²SCAN. Its own record lists a doubt. The cell that is listed as the polar phase is strongly distorted, and lies 32% of the way to the tetragonal phase.", "PBEsol": 77.5, "LDA": 68.6}]}]}